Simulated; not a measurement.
{"property": "capture of carriers at a defect's level", "host": "α-quartz SiO₂", "formula": "SiO2", "space_group": "P3_221", "defect": "B on a site of Si next to Sn on a site of Si", "symbol": "B_Si–Sn_Si", "level": "(-2/-3)", "series": ["Capture at the levels of B_Si–Sn_Si in α-quartz SiO₂", "Capture at the (-2/-3) level of B_Si in α-quartz SiO₂, alone and with a neighbouring defect", "Capture at the (-2/-3) level of Sn_Si in α-quartz SiO₂, alone and with a neighbouring defect"], "method": "Every value is calculated by DFT, and not measured, in our plane-wave PAW DFT code. Each is under its method's name: the screened hybrid HSE06; DD-r²SCAN, which is r²SCAN with a share of 1/ε∞ = 0.417 of unscreened exact exchange; the middle-range hybrid HISS; or plain r²SCAN, whose gap is too narrow. The cell has 144 sites, on r²SCAN's lattice, with one mean-value k-point and smooth cutoffs centred on 510 eV (HSE06 and HISS) and 540 eV (DD-r²SCAN and r²SCAN). Each charge's start came from a search of many sites, shapes and spins in r²SCAN and HSE06, on an earlier build. HSE06 relaxed those starts. To find two states that a downhill path joins, one charge's structure is then given the other charge and relaxed. Each method relaxed both states at those spins, and followed each along the line through the minima, with closed shells kept unpolarised. Lower electronic states were searched for at both minima's structures, and not at the other points. The points take a looser SCF tolerance than the default, which moved a test's energy by under 0.2 meV. Where the carrier leaves its orbital on the defect, the difference of the two curves is extended as a straight line. Levels have Kumagai and Oba's correction (Phys. Rev. B 89, 195205), and count from that method's own band edges. The ions beyond the cell are added, as a second vibration that a point charge displaces, to the relaxation energies, Huang–Rhys factors, light, barriers and cross-sections. Cross-sections follow Alkauskas, Yan and Van de Walle (Phys. Rev. B 90, 075202), on each method's anharmonic curves. All take HSE06's electron–phonon coupling with the bands within 26 meV of the edge, uncorrected for the cell's charge, and a point charge's Sommerfeld factor at HSE06's harmonic mean mass. That analysis is by our own code. There is no spin–orbit coupling, dispersion term, vibrational entropy or narrowing of the gap by vibrations.", "lab_check": {"result": "This kind missed most of the marks that were set before it was compared with measurements. Only its levels passed. The figures are HSE06's, mostly for Si, Ge and GaN, and no gate oxide or silicon nitride was checked.", "levels": "Passed in HSE06 and DD-r²SCAN, and missed in the other two. 55 of 57 were found, and missed by 0.13 eV on average (10% of the gap), and by up to 0.67. DD-r²SCAN's missed by 0.13, HISS's by 0.18 and r²SCAN's by 0.28. Differences within a host missed by 0.14 eV, which is 90% of their mean size, though those over 0.2 eV had the right sign in 93% of pairs. The only three in oxides (Ga₂O₃ and ZnO) were all about 0.4 eV too shallow (34 to 71% of their depth). HSE06's gaps of GaN and AlN are 8% too narrow, and the other hybrids' 5 to 16% too wide. Oxides' gaps may be further off.", "relaxation_energies": "Missed. 20 were too large by 0.17 eV on average (53% of the measured mean), as an offset and not a factor, and the other hybrids' were larger still. In GaN about 0.07 eV of that comes from how the measured ones are defined. Changes within a host were good to 28%, and those over 0.1 eV had the right sign in 96% of pairs. Ten phonon energies were 37% too low, largely as they leave out the ions beyond the cell.", "light": "Missed. All 16 energies were too low, by 0.45 eV on average (17%; DD-r²SCAN's missed by 12% and HISS's by 11%) and by up to 1.3 in ZnO, though changes over 0.2 eV within a host all had the right sign. Ten widths in GaN were within 11% on average, but their order was unreliable.", "cross_sections": "Missed badly. 30 of 44 got a value. The 16 that release under three times their relaxation energy were off by a median factor of 10, and by up to 10⁵. The other 14 were off by a median factor of about 6,000, and by up to 10¹⁰ or more, nearly all too low, as were all 7 at attractive centres.", "barriers": "Missed. The cross-sections' own had a value for only 11, which missed by 0.02 eV on average, or as much as their size. Of the 16 classical barriers on the curves, 8 were under 0.1 eV, and the rest were 0.12 to 2.3 eV. So a high barrier or a small cross-section here doesn't show that the real capture is slow."}, "known_error": "A random sample, of 69 levels of 25 defects, was repeated in HSE06 in a cell about twice as large, at one k-point. In gaps over 2 eV the levels moved by 0.3% of the gap on average, the relaxation energies by 1.5% of their mean and the barriers by 5% of theirs. In narrower gaps those were 1.3%, 7% and 27%, the last mostly in a few cases. Cross-sections typically moved under twofold, but at worst by over 10⁵ (in Ge). By the later, fuller set of those repeats, about one in nine distances between the minima, and one in seven Huang–Rhys factors, moved by 10% or more. Searching 26 crossings in all coordinates changed their barriers by about 20% of their mean, and lowered 5 by over 0.1 eV. In a small cell, VASP's HSE06 repeated 172 sums of the two relaxation energies to 0.3% of their mean in the wider gaps, and to 0.5% in the narrower. In one more it ended in another electronic state, and was 55% higher. A barrier that rests on an extended curve is rough. Searching 61 defects again, with three times the random moves, found a lower state at 7 of their 183 stable charges (4%).", "definitions": "Q is the mass-weighted distance along the straight line from the higher charge's minimum (x = 0) to the lower's (x = 1). A charge's relaxation energy is its energy at the other's structure above its own minimum. Its phonon energy is from the cell's curvature along Q about that minimum, and its Huang–Rhys factor counts the phonons in its relaxation. A barrier on the curves is the least classical energy at which the two states meet, with the carrier at its band's edge. Tunnelling or a crossing off the line can make a real activation energy far lower, and a repulsive centre's field adds to it. Marcus's is (released − λ)²/4λ, for the mean relaxation energy λ, where the two are within twofold. A capture is inverted if it releases more than the final charge's relaxation energy. Light's energies are vertical ones, between the level and that band's edge. They're given where they lie in the gap and both charges keep the carrier on the defect, and don't show that it glows. A width is at half height, for a Gaussian. It takes one vibration along the line for all those in the cell, and so is narrower than they would give wherever soft and stiff ones both take part. A cross-section is for direct capture by many phonons alone, into one final structure, and is the coefficient over √(3kT/m), with the density-of-states mass. It leaves out capture through excited or hydrogen-like states, other vibrations, Auger capture and light, so a real one can be far larger. The carrier is taken to be in its band, though many oxides trap holes by themselves. A host's atom between the sites, with an empty site beside it, has sometimes just swung aside by about 1 Å, with its bonds whole. A small v is a vacancy.", "notes_with_values_in_HSE06_unless_they_name_another_method": ["Some of these results are doubtful; see the notes after them."], "band_gap_eV": {"HSE06": 7.82, "DD-r²SCAN": 10.58, "HISS": 8.97, "r²SCAN": 6.61}, "level_above_valence_band_eV": {"HSE06": 6.75, "DD-r²SCAN": 8.65, "HISS": 7.58, "r²SCAN": 5.87}, "distance_between_the_minima_u½Å": {"HSE06": 4.07, "DD-r²SCAN": 4.07, "HISS": 4.13, "r²SCAN": 3.89}, "longest_move_of_an_atom_Å": {"HSE06": 0.34, "DD-r²SCAN": 0.34, "HISS": 0.34, "r²SCAN": 0.32}, "part_of_each_relaxation_energy_from_ions_beyond_the_cell_eV": 0.33, "states": [{"charge": -2, "net_spin_μB": 1, "structure_in_HSE06": "One O lies between the sites, with 1 B at 1.48 Å, 1 Si at 1.91 Å, 1 Sn at 2.09 Å and 4 O at 2.18 to 2.47 Å. One Sn lies 0.55 Å from a 4-fold site of Si, with 4 O at 1.99 to 2.09 Å. One B lies 0.54 Å from a 4-fold site of Si, with 4 O at 1.45 to 1.50 Å. A 2-fold site of O is empty, 1.32 Å from the O, 1.07 Å from the Sn and 2.10 Å from the B.", "relaxation_energy_eV": {"HSE06": 1.48, "DD-r²SCAN": 1.62, "HISS": 1.6, "r²SCAN": 1.38}, "phonon_energy_meV": {"HSE06": 24, "DD-r²SCAN": 26, "HISS": 25, "r²SCAN": 24}, "Huang_Rhys_factor": {"HSE06": 50.0, "DD-r²SCAN": 52.0, "HISS": 52.0, "r²SCAN": 46.0}}, {"charge": -3, "net_spin_μB": 0, "structure_in_HSE06": "One O lies between the sites, with 1 B at 1.45 Å, 1 Si at 1.74 Å, 1 O at 2.17 Å and 1 Sn at 2.35 Å. One Sn lies 0.68 Å from a 4-fold site of Si, with 4 O at 2.08 to 2.35 Å. One B lies 0.62 Å from a 4-fold site of Si, with 4 O at 1.45 to 1.51 Å and 1 Si at 2.29 Å. A 2-fold site of O is empty, 1.50 Å from the O, 1.04 Å from the Sn and 2.16 Å from the B.", "relaxation_energy_eV": {"HSE06": 1.57, "DD-r²SCAN": 1.7, "HISS": 1.69, "r²SCAN": 1.47}, "phonon_energy_meV": {"HSE06": 26, "DD-r²SCAN": 26, "HISS": 26, "r²SCAN": 26}, "Huang_Rhys_factor": {"HSE06": 51.0, "DD-r²SCAN": 54.0, "HISS": 55.0, "r²SCAN": 46.0}}], "electron_capture": {"reaction": "B_Si–Sn_Si(-2) + e⁻ → B_Si–Sn_Si(-3)", "centre": "repulsive", "energy_released_eV": {"HSE06": 1.07, "DD-r²SCAN": 1.93, "HISS": 1.39, "r²SCAN": 0.73}, "barrier_on_the_curves_eV": {"HSE06": 0.04, "DD-r²SCAN": 0.01, "HISS": 0.01, "r²SCAN": 0.09}, "Marcus's_barrier_eV": {"HSE06": 0.03, "DD-r²SCAN": 0.01, "HISS": 0.01, "r²SCAN": 0.08}, "emitted_light_eV": {"DD-r²SCAN": 0.23}, "absorbed_light_that_frees_the_carrier_eV": {"HSE06": 2.55, "DD-r²SCAN": 3.55, "HISS": 2.99, "r²SCAN": 2.11}, "doubts_on_the_cross_section": "A point charge overstates the repulsion of so heavy or weakly screened a carrier.", "direct_multiphonon_cross_section_at_300_K_cm²": {"HSE06": 1.5e-22, "DD-r²SCAN": 5e-22, "HISS": 3.7e-22, "r²SCAN": 2e-23}, "its_range_among_the_hybrids_in_decades": 0.5, "in_HSE06": {"coupling_eV_per_u½Å": 0.048, "coupling_taken_at": "B_Si–Sn_Si(-3)", "Sommerfeld_factor_at_300_K": 1.3e-08, "coefficient_at_300_K_cm³_per_s": 2.5e-15, "cross_section_cm²": {"150 K": "under 1e-24", "450 K": 2.1e-21}, "its_activation_energy_near_300_K_eV": 0.18}}, "hole_capture": {"reaction": "B_Si–Sn_Si(-3) + h⁺ → B_Si–Sn_Si(-2)", "centre": "attractive", "energy_released_eV": {"HSE06": 6.75, "DD-r²SCAN": 8.65, "HISS": 7.58, "r²SCAN": 5.87}, "barrier_rests_on_an_extended_curve_in": "HSE06 and r²SCAN", "barrier_on_the_curves_eV": {"HSE06": "over 2.5", "DD-r²SCAN": "over 2.5", "HISS": "over 2.5", "r²SCAN": "over 2.5"}, "Marcus's_barrier_eV": {"HSE06": "over 2.5", "DD-r²SCAN": "over 2.5", "HISS": "over 2.5", "r²SCAN": "over 2.5"}, "emitted_light_eV": {"HSE06": 5.27, "DD-r²SCAN": 7.03, "HISS": 5.98, "r²SCAN": 4.5}, "its_width_at_0_K_eV": {"HSE06": 0.6, "DD-r²SCAN": 0.63, "HISS": 0.62, "r²SCAN": 0.59}, "absorbed_light_that_frees_the_carrier_eV": {"DD-r²SCAN": 10.35}, "doubts_on_the_cross_section": "In HSE06 the capture releases over three times its relaxation energy, where one vibration gives far too little, and other routes usually take over. An attractive centre often captures much faster through its hydrogen-like states.", "direct_multiphonon_cross_section_at_300_K_cm²": {"HSE06": "under 1e-24", "DD-r²SCAN": "under 1e-24", "HISS": "under 1e-24", "r²SCAN": "under 1e-24"}, "in_HSE06": {"coupling_eV_per_u½Å": 0.01, "coupling_taken_at": "B_Si–Sn_Si(-2)", "Sommerfeld_factor_at_300_K": 190.0}}, "agreement_between_methods": {"the_level_lies": {"in the gap's upper half": "HSE06, DD-r²SCAN, HISS and r²SCAN"}, "the_lower_barrier_on_the_curves_is": {"the electron's": "HSE06, DD-r²SCAN, HISS and r²SCAN"}, "the_electron's_capture_is": {"not inverted": "HSE06, HISS and r²SCAN", "inverted": "DD-r²SCAN"}, "the_hole's_capture_is": {"inverted": "HSE06, DD-r²SCAN, HISS and r²SCAN"}, "range_of_λ_among_the_hybrids_as_percent_of_its_mean": 9}, "atoms_in_HSE06": {"orbital_that_takes_the_carrier": "By Löwdin's projections at x = 0.5 and one k-point, which can make like atoms differ, it has 57% on Sn1 (mostly s), 12% on O7 (mostly p) and 12% on O1 (mostly p), and 0% on the half of the atoms that is furthest from the defect.", "bonds_and_near_distances_that_change_most_Å_from_-2_to_-3": ["O1–Sn1 2.092 → 2.347", "O1–Si1 1.911 → 1.740", "O7–Sn1 2.065 → 2.190", "O6–Sn1 1.998 → 2.102", "Si1–B1 2.388 → 2.291", "O5–Sn1 1.987 → 2.081"], "columns": "atom | place at x = 0, in Å from the defect's middle | move to x = 1, in Å | moments at x = 0 and 1, in μB | Bader charges likewise", "nearest_atoms": ["O1 | -0.38 -0.17 0.69 | -0.10 -0.12 0.11 | 0.14 0.00 | -1.50 -1.62", "Sn1 | -0.41 0.90 -1.10 | 0.22 0.09 -0.04 | 0.51 0.00 | 2.02 1.50", "B1 | 0.61 -1.27 0.69 | -0.05 -0.04 0.08 | 0.01 0.00 | 2.43 2.43", "O2 | -0.04 -2.08 1.68 | 0.06 -0.08 0.12 | 0.02 0.00 | -1.62 -1.63", "O3 | 1.96 -0.80 1.02 | -0.03 0.01 0.01 | 0.00 0.00 | -1.66 -1.66", "O4 | 0.69 -1.92 -0.66 | -0.05 -0.07 0.07 | 0.01 0.00 | -1.65 -1.65", "Si1 | -1.43 -1.19 1.93 | 0.04 -0.03 0.04 | 0.01 0.00 | 3.33 3.33", "O5 | -1.81 -0.19 -1.99 | 0.09 0.03 0.05 | 0.02 0.00 | -1.53 -1.56", "O6 | -1.73 2.35 -0.70 | 0.01 0.03 -0.05 | 0.04 0.00 | -1.53 -1.57", "O7 | 0.19 1.70 -2.91 | -0.20 0.09 -0.26 | 0.13 0.00 | -1.53 -1.59", "O8 | -0.28 3.75 -4.46 | -0.01 0.19 -0.09 | 0.01 0.00 | -1.68 -1.68"]}, "curves_in_HSE06": {"columns": "x | Q in u½Å | the cell's energy in eV above its own minimum, of B_Si–Sn_Si(-2) | of B_Si–Sn_Si(-3). Brackets mark a point that the curve leaves out, as one charge's electrons are changing their state there or before it, and a dash one that wasn't obtained.", "points": ["-1.59 | -6.48 | 2.509 | (5.367)", "-1.12 | -4.57 | 1.369 | (4.236)", "-0.72 | -2.93 | 0.590 | 3.172", "-0.35 | -1.41 | 0.139 | 2.125", "0.00 | 0.00 | 0.000 | 1.234", "0.25 | 1.02 | 0.073 | 0.709", "0.50 | 2.03 | 0.291 | 0.320", "0.75 | 3.05 | 0.650 | 0.081", "1.00 | 4.07 | 1.144 | 0.000", "1.33 | 5.41 | 1.988 | 0.142", "1.68 | 6.83 | 3.103 | 0.601", "2.03 | 8.27 | 4.467 | 1.403", "2.40 | 9.78 | (6.103) | 2.611"]}, "host_crystal": {"primitive_cell_Å": ["4.9192 0.0000 0.0000", "-2.4596 4.2602 0.0000", "0.0000 0.0000 5.4160"], "supercell_matrix": [[-2, 1, 0], [-2, -3, 0], [2, 1, 2]], "nearest_image_Å": 13, "means_over_directions_in_r²SCAN": {"optical_permittivity": 2.4, "static_permittivity": 4.5, "mean_longitudinal_optical_phonon_meV": 124}, "masses_of_one_band_and_valley_in_HSE06": {"electron": {"density_of_states": 0.49, "harmonic_mean": 0.49}, "hole": {"density_of_states": 4.2, "harmonic_mean": 3.0}}}, "notes_on_the_results": {"notes_with_values_in_HSE06_unless_they_name_another_method": ["B_Si–Sn_Si(-2) is never the lowest charge (a negative U), by at least 0.17 eV: -1 and -3 are equal at 6.92 eV from the valence band's edge.", "In the search for starts this pair at -2 lay above its separated parts at every Fermi level, so there it isn't bound, and would last only while they can't move.", "In HSE06, DD-r²SCAN, HISS and r²SCAN the charge correction of B_Si–Sn_Si(-3) is large or fits poorly, so the level is less sure.", "A level that involves a strongly relaxed state can depend on the cell. "]}, "run_times": ["HSE06 relaxation and search for lower electronic states in our DFT code, 3 runs (144 atoms): 22 to 29 s each on one H100.", "HSE06 in our DFT code: both charges' relaxations, the points of both curves, and the searches for lower electronic states (144 atoms): 129 s on one H100.", "HSE06 relaxation of the perfect supercell, and band edges in the primitive cell, in our DFT code (144 atoms): 15 s on one H200.", "HSE06 electron–phonon couplings with the band edges in our DFT code (144 atoms): 107 s on one H100.", "DD-r²SCAN in our DFT code: both charges' relaxations, the points of both curves, and the searches for lower electronic states (144 atoms): 177 s on one H100.", "DD-r²SCAN relaxation of the perfect supercell, and band edges in the primitive cell, in our DFT code (144 atoms): 14 s on one H200.", "HISS in our DFT code: both charges' relaxations, the points of both curves, and the searches for lower electronic states (144 atoms): 179 s on one H100.", "HISS relaxation of the perfect supercell, and band edges in the primitive cell, in our DFT code (144 atoms): 24 s on one H200.", "r²SCAN in our DFT code: both charges' relaxations, the points of both curves, and the searches for lower electronic states (144 atoms): 532 s on 32 vCPUs (AMD EPYC 9755).", "r²SCAN relaxation of the perfect supercell, and band edges in the primitive cell, in our DFT code (144 atoms): 10 s on 32 vCPUs (AMD EPYC)."]}